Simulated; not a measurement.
{"formula": "Sc5Ir3", "space_group": "C2/m", "property": "electric field gradients and quadrupole couplings", "method": {"name": "r²SCAN", "program": "dft", "known_error": "These runs use's own PAW data, which differ from the ground state's."}, "notes": ["The gradients are for atoms at rest. Vzz is the tensor's principal value of largest size. A coupling is the size of eQVzz/h, for the isotope's tabulated quadrupole moment Q (Stone, IAEA, INDC(NDS)-0833, 2021). A site's number counts its element's sites in the structure's order.", "Spin–orbit coupling is left out, which can move the gradients at and beside Ir. In our tests it moved some heavy elements' by next to nothing, and Bi's in Bi₂Se₃ by over half."], "caution": "Some of these results are doubtful; see the notes after them.", "values": {"sites": {"Sc1": {"Vzz_1e21_V_per_m2": 1.09, "asymmetry": 0.86, "isotope": "45Sc", "quadrupole_coupling_size_MHz": 5.77, "highest_NQR_line_MHz": 1.14}, "Sc2": {"Vzz_1e21_V_per_m2": 1.45, "asymmetry": 0.91, "isotope": "45Sc", "quadrupole_coupling_size_MHz": 7.69, "highest_NQR_line_MHz": 1.5}, "Sc3": {"Vzz_1e21_V_per_m2": 3.95, "asymmetry": 0.6, "isotope": "45Sc", "quadrupole_coupling_size_MHz": 21.0, "highest_NQR_line_MHz": 4.33}, "Ir1": {"Vzz_1e21_V_per_m2": -35.6, "asymmetry": 0.03, "Vzz_axis": "towards a neighbouring Ir", "isotope": "191Ir", "quadrupole_coupling_size_MHz": 702, "highest_NQR_line_MHz": 351}, "Ir2": {"Vzz_1e21_V_per_m2": -8.88, "asymmetry": 0.19, "Vzz_axis": "at 58° to its shortest bond (to Sc)", "isotope": "191Ir", "quadrupole_coupling_size_MHz": 175, "highest_NQR_line_MHz": 88.1}, "Ir3": {"Vzz_1e21_V_per_m2": 16.2, "asymmetry": 0.63, "Vzz_axis": "along b", "isotope": "191Ir", "quadrupole_coupling_size_MHz": 320, "highest_NQR_line_MHz": 170}}}, "structure": {"cell": {"a": 5.859, "b": 14.576, "c": 7.437, "beta": 103.71}, "sites": [["Sc", "4i", 0.2478, 0, 0.4914], ["Sc", "8j", 0.1592, 0.3168, 0.707], ["Sc", "8j", 0.2033, 0.1067, 0.865], ["Ir", "4g", 0, 0.2504, 0], ["Ir", "4h", 0, 0.1573, 0.5], ["Ir", "4i", 0.4256, 0, 0.1853]], "relaxed_in": "r²SCAN", "starting_structure": "a calculated one from the Alexandria database"}, "ground_state": {"method": "r²SCAN", "program": "dft", "energy_above_hull_meV_per_atom": 29, "magnetic_order": "none"}, "notes_on_the_results": {"notes": ["By Löwdin's projections in the DFT code, Ir1's d orbitals hold 8.18 electrons, and dxy + dx²−y² − (dxz + dyz)/2 − dz² is +0.13, with z along the axis of Vzz; Ir2's d orbitals hold 8.26 electrons, and dxy + dx²−y² − (dxz + dyz)/2 − dz² is 0.00, with z along the axis of Vzz; Ir3's d orbitals hold 8.21 electrons, and dxy + dx²−y² − (dxz + dyz)/2 − dz² is −0.02, with z along the axis of Vzz. These counts move charge from anions to cations, so they compare only between sites with like neighbours, and to about 0.03 electron. A positive imbalance makes Vzz more positive, but uneven p orbitals, which aren't counted, often outweigh it.", "The gradient at Ir1, Ir2 and Ir3 is less sure than the known error says.", "At Sc1, Sc2 and Sc3, a coarser mesh of k-points may change the gradient by up to a quarter, or by 0.04 × 10²¹ V/m² where it is small.", "Where the asymmetry is near 1, Vzz's sign and axis say little.", "The remaining notes are on the crystal's structure and ground state.", "Another structure of this formula, one built by analogy with a form of Y₅Ir₃, in space group P4/ncc, lies 14 meV per atom below the crystal."]}, "run_times": {"this_property": ["r²SCAN single point with electric field gradients (16 atoms, 756 k-points): 61 s on 16 vCPUs (Intel Xeon).", "r²SCAN single point with electric field gradients on a coarser k-mesh as a check (16 atoms, 324 k-points): 3.4 min on 4 vCPUs (Intel Xeon).", "r²SCAN single point (16 atoms, 324 k-points): 32 s on 16 vCPUs (Intel Xeon).", "Together these used 39 vCPU-minutes."]}}